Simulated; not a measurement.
{"formula": "ErBi2O4I", "space_group": "P4/mmm", "property": "lattice thermal conductivity", "of": {"temperature_K": 600}, "method": {"name": "the phonons' Boltzmann equation with three-phonon, four-phonon and isotope scattering, and wave-like tunnelling between branches, on forces from r²SCAN", "program": "Our DFT code, phono3py 4.13 and FourPhonon 1.3, with our own scripts for the force constants", "known_error": "In our test of r²SCAN near 300 K on 7 crystals with such strongly damped phonons, it was typically a factor of 1.4 from the measured value, and mostly too low."}, "notes": ["The conductivity is a mean over directions, for the perfect lattice as it is at 0 K, whether or not that survives to this temperature.", "The force constants were fitted to the forces in 90 randomly displaced supercells, with Born charges found by perturbation theory in our DFT code with r²SCAN.", "The strongest bonds set the cubic forces' share, which says little of a loosely held atom.", "The carriers' medians are weighted by the heat that each mode carries, and that of the free path needn't be the product of the other two. These medians follow whichever modes still carry the heat, so more scattering can raise them.", "The carriers' speed along a direction is only its part that way, and the figures that name no direction are of the mean.", "Branches are counted from the lowest at each wavevector.", "The phonons' mesh has 1,125 wavevectors, and a listed mode's share of the heat is that of all its equivalent wavevectors together. The modes nearest Γ also stand for the longer waves that the mesh misses, so their shares, and those of the lowest frequencies, depend on the mesh. The four-phonon rates are sampled at random, so the lifetime and share of a mode that is scattered mostly that way can be far off.", "Tunnelling between branches is in the conductivity, and is left out of the shares of the heat and of the medians.", "The 4f levels of Er, which scatter phonons and hold heat in a real crystal, are left out.", "Wavevectors q are in the reciprocal axes of the conventional cell.", "The vibrations are calculated without spin–orbit coupling, which can shift them with such heavy atoms.", "Our tests of these vibrations against measurement had no crystal with a partly filled 4f shell in the core.", "The remaining notes are on the crystal's structure and ground state.", "Er is calculated as trivalent, with its 4f electrons held in the core, so their moment and levels are left out. Its PAW file is pslibrary's, regenerated with an added f projector that was set by agreement with VASP.", "The gap in r²SCAN is typically 20 to 30% too narrow, by our tests.", "With spin–orbit coupling a gap in r²SCAN is usually too narrow, so it needn't be nearer the real one than the gap without.", "The ground state's values with spin–orbit coupling are our DFT code's without it, plus the changes that VASP finds in r²SCAN, since our DFT code can't add it with our PAW files that hold 4f electrons in the core."], "caution": "Some of these results are doubtful; see the notes after them.", "values": {"conductivity_W_per_m_K": 2.5, "conductivity_by_axis_W_per_m_K": {"a": 3.4, "b": 3.4, "c": 0.74}, "isotopically_pure_conductivity_W_per_m_K": 2.5, "conductivity_in_100_nm_grains_W_per_m_K": 2.2, "conductivity_by_axis_within_one_100_nm_grain_W_per_m_K": {"a": 3.0, "b": 3.0, "c": 0.57}, "frequency_below_which_heat_is_carried_in_100_nm_grains_cm-1": {"50%": 72, "90%": 322}, "percent_of_heat_by_the_lowest_three_branches_in_100_nm_grains": 47, "lattice_thermal_diffusivity_mm2_per_s": 1.2, "isochoric_heat_capacity_MJ_per_m3_K": 2.18, "heat_carriers": {"median_free_path_nm": 6.8, "median_speed_km_per_s": 1.9, "median_lifetime_ps": 4.0, "percent_of_heat_capacity_that_carries_half_the_heat": 3.7}, "heat_carriers_along_the_best_direction": {"median_speed_km_per_s": 1.7, "median_lifetime_ps": 3.6, "percent_of_heat_capacity_that_carries_half_the_heat": 2.7}, "heat_carriers_along_the_worst_direction": {"median_speed_km_per_s": 1.6, "median_lifetime_ps": 20, "percent_of_heat_capacity_that_carries_half_the_heat": 0.09}, "frequency_below_which_heat_is_carried_cm-1": {"50%": 65, "90%": 315}, "percent_of_heat_by_frequency_cm-1": {"0 to 50": 41, "50 to 100": 35, "100 to 150": 7, "150 to 200": 1, "200 to 250": 1, "250 to 300": 4, "300 to 350": 6, "350 to 400": 2, "over 400": 3}, "percent_of_heat_by_branch": {"1": 14, "2": 23, "3": 17, "4": 6, "5": 6, "6": 5, "7 to 24": 29}, "modes_that_carry_the_most_heat": [{"branch": 2, "at": "q = (1/15, 0, 0)", "equivalent_wavevectors": 4, "frequency_cm-1": 17, "speed_km_per_s": 2.9, "lifetime_ps": 55, "percent_of_heat": 3.5}, {"branch": 3, "at": "q = (1/15, 0, 0)", "equivalent_wavevectors": 4, "frequency_cm-1": 25, "speed_km_per_s": 4.3, "lifetime_ps": 22, "percent_of_heat": 3.1}, {"branch": 1, "at": "q = (1/15, 0, 1/5)", "equivalent_wavevectors": 8, "frequency_cm-1": 19, "speed_km_per_s": 2.0, "lifetime_ps": 41, "percent_of_heat": 2.5}, {"branch": 2, "at": "q = (1/15, 0, 1/5)", "equivalent_wavevectors": 8, "frequency_cm-1": 21, "speed_km_per_s": 2.5, "lifetime_ps": 18, "percent_of_heat": 1.8}, {"branch": 2, "at": "q = (1/15, 1/15, 0)", "equivalent_wavevectors": 4, "frequency_cm-1": 18, "speed_km_per_s": 2.2, "lifetime_ps": 56, "percent_of_heat": 1.8}, {"branch": 3, "at": "q = (1/15, 0, 1/5)", "equivalent_wavevectors": 8, "frequency_cm-1": 30, "speed_km_per_s": 3.4, "lifetime_ps": 9.9, "percent_of_heat": 1.7}, {"branch": 3, "at": "q = (1/15, 1/15, 0)", "equivalent_wavevectors": 4, "frequency_cm-1": 38, "speed_km_per_s": 4.2, "lifetime_ps": 14, "percent_of_heat": 1.7}, {"branch": 2, "at": "q = (2/15, 1/15, 1/5)", "equivalent_wavevectors": 16, "frequency_cm-1": 33, "speed_km_per_s": 2.4, "lifetime_ps": 13, "percent_of_heat": 1.5}], "heat_capacity_weighted_anharmonic_linewidth_percent_of_frequency": 7.3, "cubic_forces_at_classical_thermal_displacements_percent_of_harmonic": 22, "four_phonon_percent_of_heat_carrying_phonons_scattering": 17, "tunnelling_percent_of_conductivity": 13}, "structure": {"cell": {"a": 3.889, "c": 9.667}, "sites": [["Er", "1a", 0, 0, 0], ["Bi", "2h", 0.5, 0.5, 0.2532], ["O", "4i", 0, 0.5, 0.1394], ["I", "1b", 0, 0, 0.5]], "relaxed_in": "r²SCAN", "starting_structure": "a measured one from the Crystallography Open Database"}, "ground_state": {"method": "r²SCAN", "program": "our DFT code", "energy_above_hull_meV_per_atom": 0, "magnetic_order_without_4f_moments": "none"}, "notes_on_the_results": {"notes": ["The conductivity would be 29% higher without four-phonon scattering, and 1% lower in the relaxation-time approximation.", "Our own correction for the longest sound waves, which phono3py's mesh samples poorly, gives 7% of the conductivity.", "The grains' walls are taken to scatter every phonon. The conductivity in grains includes 0.33 W/(m K) of tunnelling, which was calculated again with the walls' scattering added to the modes' widths. The values by axis within one grain include tunnelling.", "Tunnelling isn't calculated again for the mean values without four-phonon scattering and with one isotope of each element, but is held at 0.32 W/(m K).", "By the fitted force constants, the lowest optical mode at Γ is 58 cm⁻¹, moving the atoms mostly perpendicular to c, with 83% of its kinetic energy on I and 13% on Bi; and the lowest mode of the waves that double the cell, at Z, is 24 cm⁻¹, moving the atoms mostly perpendicular to c, with 66% of its kinetic energy on Bi and 25% on Er. Under 40 cm⁻¹ the fit can be off by tens of cm⁻¹, and can hide a weak instability. A mode can be low because its atoms are heavy, so these shares needn't show which atom is held most loosely.", "At 600 K its phonons are strongly damped. Heat then also shifts their frequencies, which is left out, and can change the value by a third or more.", "A separate calculation of its harmonic spectrum, by frozen waves, found no imaginary mode at its own wavevectors.", "The remaining notes are on the crystal's structure and ground state.", "The ground state's band edges weren't searched for again with spin–orbit coupling, so its gap with that may be too wide."]}, "run_times": {"this_property": ["Drawing of randomly displaced supercells: 1 s on 4 vCPUs (AMD EPYC).", "Our DFT code, r²SCAN single point, 64 runs: from 13 s (24 atoms, 12 k-points) to 39 s (40 atoms, 2×2×2 k-mesh) on 4 vCPUs (AMD EPYC), summing to 30 min.", "Our DFT code, r²SCAN single point, 30 runs: from 8 s (40 atoms, 10 k-points) to 29 s (40 atoms, 3×3×3 k-mesh) on 16 vCPUs (AMD EPYC), summing to 7.0 min.", "Our DFT code, r²SCAN DFPT permittivity and Born charges with their ground state (8 atoms, 100 k-points, 400-point k-mesh for the field's response in a reduced basis, 864-point k-mesh for the sum of the electric susceptibility): 2.1 min on 4 vCPUs (AMD EPYC).", "phono3py and FourPhonon, phonon Boltzmann transport with three-phonon scattering and randomly sampled four-phonon processes, after a fit of force constants to given forces (8 atoms, 1,125 three-phonon q-points): 2.0 min on 16 vCPUs (Intel Xeon).", "Together these used 4.5 vCPU-hours."]}}